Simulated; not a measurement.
{"formula": "Zr5Fe4Rh", "space_group": "P4/mmm", "property": "orbital make-up of the electronic states", "method": {"name": "r²SCAN, with Löwdin's projections of the states", "program": "our DFT code", "known_error": "In our tests on 61 crystals, our DFT code and VASP agreed within 0.05 eV on a centre and 1 point on a share nine times in ten, but another choice of orbitals often changes a share by 10 to 60% of itself, and typically moves a centre by 0.1 eV, or by 0.3 for an early metal's d and 0.7 for a metal's p."}, "notes": ["Our DFT code projects the states on free atoms' orbitals, made orthogonal by Löwdin's method, and our own script averages over energy, so counts and shares are approximate.", "A shell's centre is the mean energy of the middle 80% of its filled states, over all its element's atoms, and its marks are the means around their 10% and 90% points. Its count includes its share of the bonds, so a formally empty shell has one too.", "Energies are from the Fermi level, and states are counted down to −12 eV, or −17 for Zr 4d. A shell may have gaps between its marks, so its centre is a mean and needn't be a level. Weight in a distant band can pull a mark far out, and the centre too.", "Densities of states are of both spins, and are converged to about 5%, except beside narrow peaks and in dips. Those at the Fermi level are averaged over about 0.1 eV, so beside a steep edge they take in its tail.", "The rest of the states lies in shells that aren't named, such as most elements' outer s, or in no orbital, as between the atoms. Most metals' empty p shells aren't projected on, so their neighbours' counts and shares take in part of that weight.", "The remaining notes are on the crystal's structure and ground state.", "r²SCAN puts the magnetic metals Cr, Fe and Co too low in energy beside many of their compounds, so one that has been made can seem unstable, most of all where that element is among its competing phases.", "r²SCAN can give a metal moments that are too large, or that the real one lacks, and can choose the wrong order."], "caution": "The crystal's structure or ground state is in some doubt; see the notes after the results.", "values": {"filled_shells": {"Zr 4d": {"electrons_per_atom": 3.1, "centre_eV": -2.21, "lower_mark_eV": -4.0, "upper_mark_eV": -0.6}, "Fe 3d": {"electrons_per_atom": 6.8, "centre_eV": -1.81, "lower_mark_eV": -3.1, "upper_mark_eV": -0.5}, "Rh 4d": {"electrons_per_atom": 8.3, "centre_eV": -3.16, "lower_mark_eV": -4.4, "upper_mark_eV": -1.5}}, "states_at_the_fermi_level_per_eV_per_atom": 0.73, "mean_states_per_eV_per_atom_in_ranges_from_the_fermi_level": {"−1.5 to 0 eV": 1.16, "−0.3 to 0 eV": 0.9, "0 to 0.3 eV": 0.7, "0 to 1.5 eV": 0.78}, "shares_at_the_fermi_level_percent": {"Fe 3d": 47, "Zr 4d": 30, "Rh 4d": 5, "the rest": 17}, "states_at_the_fermi_level_per_eV_per_atom_of_its_element": {"Zr 4d": 0.44, "Fe 3d": 0.85, "Rh 4d": 0.38}}, "structure": {"cell": {"a": 3.225, "c": 16.204}, "sites": [["Zr", "1a", 0, 0, 0], ["Zr", "2g", 0, 0, 0.2002], ["Zr", "2g", 0, 0, 0.3953], ["Fe", "2h", 0.5, 0.5, 0.0999], ["Fe", "2h", 0.5, 0.5, 0.3018], ["Rh", "1d", 0.5, 0.5, 0.5]], "relaxed_in": "r²SCAN", "starting_structure": "a calculated one from the Alexandria database"}, "ground_state": {"method": "r²SCAN", "program": "our DFT code", "energy_above_hull_meV_per_atom": 92, "magnetic_order": "ferrimagnetic", "kind_of_order_is_decided_in_this_method": false}, "notes_on_the_results": {"notes": ["Within 1.5 eV of the Fermi level the density of states, per eV and atom and averaged over about 0.1 eV, is highest (1.53) at the lower end of that range. Within 1.5 eV of the Fermi level it is lowest (0.61) at +0.35 eV.", "The remaining notes are on the crystal's structure and ground state.", "The magnetic order is undecided, since the lowest states are too close to rank with confidence."]}, "run_times": {"this_property": ["Our DFT code, r²SCAN single point with density of states (10 atoms, 363 k-points, 1,600-point k-mesh for the density of states, spin-polarised): 46 s on 16 vCPUs (AMD EPYC)."]}}